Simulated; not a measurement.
{"formula": "YNbPt2Sn2", "space_group": "Pmn2_1", "property": "Raman spectrum", "method": {"name": "harmonic modes at Γ, from force constants, Born charges and Raman tensors by perturbation theory in r²SCAN, with Placzek's formula for a powder's areas at 532 nm and 300 K, off resonance", "program": "The DFT code, with our own scripts for the modes, their symmetries and their areas", "known_error": "In our tests on 40 insulators, half of 110 measured Raman lines were met within 1.4%, and nine in ten within 7%; the line of largest area was the one that is measured strongest in 8 of 10 crystals (whose spectra we took from memory), and no efficiency was set against a measured one."}, "notes": ["Strongest means of largest area. Widths aren't calculated, and a narrow line may stand taller.", "Polar modes are given at their transverse frequencies, with only the Raman area that is scattered within about 15 cm⁻¹ of those. Their longitudinal and oblique waves scatter at other frequencies, and are left out of the lines, the total and the shares.", "Stability away from Γ wasn't calculated.", "The values leave out spin–orbit coupling.", "The remaining notes are on the crystal's structure and ground state.", "In an intermetallic compound, boride, carbide or silicide of a transition metal, the gap in r²SCAN can be too wide as well as too narrow."], "caution": "Some of these results are doubtful; see the notes after them.", "structure": {"cell": {"a": 4.521, "b": 9.077, "c": 6.426}, "sites": [["Y", "2a", 0, 0.1232, 0], ["Nb", "2a", 0, 0.6225, 0.0083], ["Pt", "2a", 0, 0.3892, 0.2689], ["Pt", "2a", 0, 0.8545, 0.2358], ["Sn", "2a", 0, 0.1292, 0.4931], ["Sn", "2a", 0, 0.6243, 0.5191]], "relaxed_in": "r²SCAN", "starting_structure": "a calculated one from the Open Quantum Materials Database"}, "values": {"lines_allowed_by_symmetry": 33, "strongest_line_cm-1": 234, "strongest_line_percent_of_area": 32, "strongest_line_efficiency_1e-9_per_cm_per_sr": 7100, "total_efficiency_1e-9_per_cm_per_sr": 22000, "lines": [{"frequency_cm-1": 72, "symmetry": "A2", "area_percent_of_strongest": 5, "kinetic_energy_and_motion": "Pt 68%, Sn 24%"}, {"frequency_cm-1": 73, "symmetry": "B2", "area_percent_of_strongest": "<1", "kinetic_energy_and_motion": "Pt 46%, Sn 33%, Y 18%"}, {"frequency_cm-1": 76, "symmetry": "B1", "area_percent_of_strongest": "<1", "kinetic_energy_and_motion": "Pt 69%, Sn 20%"}, {"frequency_cm-1": 83, "symmetry": "A1", "area_percent_of_strongest": 12, "kinetic_energy_and_motion": "Pt 52%, Sn 33%"}, {"frequency_cm-1": 98, "symmetry": "A1", "area_percent_of_strongest": 2, "kinetic_energy_and_motion": "Pt 89%"}, {"frequency_cm-1": 99, "symmetry": "A2", "area_percent_of_strongest": "<1", "kinetic_energy_and_motion": "Pt 75%, Sn 21%"}, {"frequency_cm-1": 99, "symmetry": "A1", "area_percent_of_strongest": "<1", "kinetic_energy_and_motion": "Sn 51%, Pt 40%"}, {"frequency_cm-1": 105, "symmetry": "B2", "area_percent_of_strongest": "<1", "kinetic_energy_and_motion": "Sn 45%, Pt 44%"}, {"frequency_cm-1": 119, "symmetry": "B2", "area_percent_of_strongest": 5, "kinetic_energy_and_motion": "Pt 47%, Sn 43%"}, {"frequency_cm-1": 120, "symmetry": "B2", "area_percent_of_strongest": "<1", "kinetic_energy_and_motion": "Pt 52%, Sn 33%"}, {"frequency_cm-1": 129, "symmetry": "A1", "area_percent_of_strongest": 4, "kinetic_energy_and_motion": "Sn 58%, Pt 32%"}, {"frequency_cm-1": 129, "symmetry": "A2", "area_percent_of_strongest": "<1", "kinetic_energy_and_motion": "Sn 48%, Y 23%, Pt 16%"}, {"frequency_cm-1": 135, "symmetry": "A1", "area_percent_of_strongest": 4, "kinetic_energy_and_motion": "Pt 38%, Sn 29%, Y 26%"}, {"frequency_cm-1": 143, "symmetry": "B2", "area_percent_of_strongest": 3, "kinetic_energy_and_motion": "Pt 61%, Sn 30%"}, {"frequency_cm-1": 147, "symmetry": "B1", "area_percent_of_strongest": 16, "kinetic_energy_and_motion": "Sn 64%, Nb 20%"}, {"frequency_cm-1": 153, "symmetry": "A1", "area_percent_of_strongest": 4, "kinetic_energy_and_motion": "Sn 68%, Pt 30%"}, {"frequency_cm-1": 153, "symmetry": "A2", "area_percent_of_strongest": "<1", "kinetic_energy_and_motion": "Sn 65%, Nb 19%"}, {"frequency_cm-1": 154, "symmetry": "B2", "area_percent_of_strongest": "<1", "kinetic_energy_and_motion": "Sn 53%, Pt 35%"}, {"frequency_cm-1": 167, "symmetry": "B1", "area_percent_of_strongest": 3, "kinetic_energy_and_motion": "Sn 58%, Pt 36%"}, {"frequency_cm-1": 169, "symmetry": "B2", "area_percent_of_strongest": 5, "kinetic_energy_and_motion": "Sn 42%, Pt 38%, Y 15%"}, {"frequency_cm-1": 173, "symmetry": "A1", "area_percent_of_strongest": 8, "kinetic_energy_and_motion": "Sn 63%, Pt 28%"}, {"frequency_cm-1": 176, "symmetry": "B1", "area_percent_of_strongest": 39, "kinetic_energy_and_motion": "Nb 58%, Pt 24%, Sn 17%"}, {"frequency_cm-1": 185, "symmetry": "A1", "area_percent_of_strongest": 23, "kinetic_energy_and_motion": "Nb 68%, Pt 18%"}, {"frequency_cm-1": 185, "symmetry": "B2", "area_percent_of_strongest": 28, "kinetic_energy_and_motion": "Y 62%, Sn 27%"}, {"frequency_cm-1": 186, "symmetry": "A2", "area_percent_of_strongest": "<1", "kinetic_energy_and_motion": "Nb 40%, Pt 25%, Y 20%"}, {"frequency_cm-1": 192, "symmetry": "B1", "area_percent_of_strongest": 18, "kinetic_energy_and_motion": "Y 73%, Pt 16%"}, {"frequency_cm-1": 199, "symmetry": "A1", "area_percent_of_strongest": 13, "kinetic_energy_and_motion": "Y 71%, Sn 17%"}, {"frequency_cm-1": 204, "symmetry": "A1", "area_percent_of_strongest": 7, "kinetic_energy_and_motion": "Y 44%, Sn 36%"}, {"frequency_cm-1": 208, "symmetry": "A2", "area_percent_of_strongest": 1, "kinetic_energy_and_motion": "Y 40%, Sn 28%, Nb 23%"}, {"frequency_cm-1": 210, "symmetry": "B2", "area_percent_of_strongest": 3, "kinetic_energy_and_motion": "Nb 55%, Sn 29%"}, {"frequency_cm-1": 212, "symmetry": "B2", "area_percent_of_strongest": 3, "kinetic_energy_and_motion": "Y 45%, Nb 26%, Sn 22%"}, {"frequency_cm-1": 231, "symmetry": "B2", "area_percent_of_strongest": 1, "kinetic_energy_and_motion": "Nb 59%, Y 20%"}, {"frequency_cm-1": 234, "symmetry": "A1", "area_percent_of_strongest": 100, "kinetic_energy_and_motion": "Nb 77%"}], "optical_modes_by_where_symmetry_allows_them": {"Raman": "6A2", "Raman and infrared": "11A1 + 5B1 + 11B2"}, "mean_electronic_permittivity": 17.99}, "ground_state": {"method": "r²SCAN", "program": "dft", "energy_above_hull_meV_per_atom": 0, "magnetic_order": "none"}, "notes_on_the_results": {"notes": ["In the vibration at 234 cm⁻¹, with the largest move of an atom taken as 0.1 Å, the first-order changes of length include −0.04 to +0.12 Å for Nb–Pt (2.56 to 2.74 Å long, and changing most at 2.56), −0.04 to +0.04 Å for Pt–Sn (2.67 to 2.99 Å long, and changing most at 2.99) and −0.03 to +0.01 Å for Y–Pt (2.83 to 2.97 Å long, and changing most at 2.87).", "For the three strongest lines, the sites with at least 15% of the kinetic energy are: Nb (77%) in the A1 line at 234 cm⁻¹; Nb (58%) and Pt1 (23%) in the B1 line at 176 cm⁻¹; Y (62%) and Sn2 (21%) in the B2 line at 185 cm⁻¹. An element's sites are numbered in the structure's order.", "With a least direct gap of only 1.05 eV in r²SCAN, the Raman strengths are rough, and in our test a gap of 1.2 eV gave ZnO the wrong strongest line. They grow fast as a gap narrows, so any error in the gap shows in them, and a laser of 2.33 eV that is near the real gap, or above it, gives other strengths, by resonance."]}, "run_times": {"this_property": ["r²SCAN DFPT Γ-point phonons, permittivity and Born charges with their ground state (12 atoms, 96 k-points, further k-points of its own for the field's response): 3.5 min on 16 vCPUs (Intel Xeon).", "r²SCAN DFPT Raman tensors and χ⁽²⁾ with their ground state (12 atoms, 60 k-points, 192-point k-mesh for the density and further k-points of its own for the field's response): 16 min on 16 vCPUs (Intel Xeon).", "Together these used 5.1 vCPU-hours."]}}